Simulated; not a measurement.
{"formula": "La2Au3Ga6", "space_group": "P-62m", "property": "optical response and colour of a metal", "method": {"name": "r²SCAN", "program": "dft", "known_error": "In our tests on 21 metals, its reflectance near 633 nm missed the measured one by 4 percentage points in the median, but by 19 to 28 in copper, TiN and AuAl₂, and in an earlier test by 38 in VN."}, "notes": ["The spectrum is that of independent particles, without local fields or spin–orbit coupling. The free electrons' damping isn't calculated, but taken as 0.1 eV. The transitions between bands are smeared by 0.1 eV, and their lifetimes, which would smooth peaks and dips, are left out.", "A reflectance is a flat surface's at normal incidence, and the colour is that of its mirror reflection in daylight. They and ε are means over polarisations. The film is free-standing and has that mean ε, and the sunlight is AM1.5G. The sphere is far smaller than the wavelength, and a value for a range is a mean over photon energy. The dip is the lowest clear local minimum from 390 to 750 nm, and its place is only rough.", "r²SCAN puts the filled d bands of Au too high, so any transitions from them begin too low, in a true metal by some tenths of an eV. r²SCAN misplaces the f levels of La, so the transitions from or to them are unreliable.", "The lowest plasmon is taken as the first energy at which ε₁ rises through zero with an ε₂ under 2, or under 5 if that zero is sharp. The strongest peak of energy loss can lie far higher. Over 8 eV ε₁ often grazes zero, so the plasmon can be many eV wide, and another zero could have counted. Its energy hasn't been tested against measurement."], "structure": {"cell": {"a": 7.822, "c": 4.356}, "sites": [["La", "2c", "1/3", "2/3", 0], ["Au", "3g", 0.3629, 0, 0.5], ["Ga", "3f", 0.189, 0, 0], ["Ga", "3g", 0.6914, 0, 0.5]], "relaxed_in": "r²SCAN", "starting_structure": "a calculated one from the Alexandria database"}, "values": {"unscreened_plasma_energy_of_free_electrons_eV": 3.28, "least_unscreened_plasma_energy_over_polarisations_eV": 2.87, "polarisation_of_plasmon_and_onset": "along c", "lowest_plasmon_eV": 12.7, "interband_onset_eV": null, "reflectance_percent": {"450 nm": 54, "550 nm": 53, "633 nm": 55, "650 nm": 54}, "permittivity_at_633_nm": {"ε1": 1.1, "ε2": 22}, "dip_in_reflectance": {"wavelength_nm": 500, "reflectance_percent": 49}, "interband_ε2": {"0.5 eV": 68, "0.75 eV": 50, "1 eV": 35, "1.25 eV": 27, "1.5 eV": 26, "2 eV": 22, "3 eV": 19, "5 eV": 7.5}, "colour_CIELAB": {"L*": 78, "a*": 3, "b*": -1, "C*": 4}, "sunlight_absorbed_by_an_opaque_piece_percent": 42, "daylight_through_a_10_nm_film_percent": 23, "width_of_hyperbolic_range_eV": 0.0, "absorption_of_a_small_sphere_in_water_um2_per_um3": {"400 to 700 nm": 13, "700 to 1350 nm": 5.1}, "mean_interband_ε2_from_800_to_2500_nm": 39}, "ground_state": {"method": "r²SCAN", "program": "dft", "energy_above_hull_meV_per_atom": 54, "magnetic_order": "none"}, "notes_on_the_results": {"notes": ["The free electrons' plasma energy is 3.28 eV (2.9 across c and 4.0 along c). The plasmon is given for light polarised along c, where the crystal conducts best. That polarisation's ε₁ first rises through zero at 1.64 eV, but with an ε₂ of 17 that is too damped to count as a plasmon. The lowest zero that is sharp, or has little loss, is the plasmon at 12.70 eV.", "For light polarised along c, the ε₂ of the transitions between bands is already over 1 at 0.3 eV, the lowest energy that is looked at, so no onset is given. A clear window, in which it stays under 1 just above the plasmon, is looked for only where the plasmon lies under 5 eV.", "The absorption of a small sphere of it in water has no strong, clear peak between 0.5 and 5 eV, but rises to 69 μm² per μm³ by 5 eV. The sphere's plasmon needs ε₁ near −3.5 and a small ε₂.", "From 0.92 eV to 1.63 eV, ε₁ is negative for one polarisation and positive for another, and that is the widest of several such stretches. But to count as hyperbolic it has to be larger in size than ε₂ in both, and no such range is 0.05 eV wide. Within that stretch it comes nearest at 1.44 eV, where ε is 8.8 + 29i across c and −6.1 + 18i along c."]}, "run_times": {"this_property": ["r²SCAN single point with independent-particle optics (11 atoms, 360 k-points, 170 bands, k·p interpolation between the k-points): 2.8 min on 4 vCPUs (AMD EPYC)."]}}